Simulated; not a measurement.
{"formula": "CsCr3F9", "space_group": "P6/mmm", "property": "relaxed structure and formation energy", "method": {"name": "r²SCAN+U (U = 1 eV on Cr)", "program": "dft", "known_error": "On oxides and halides with a U in our tests, it missed measured formation enthalpies by 0.03 eV per atom and volumes by 1% on average. Its competing phases and elements may have used any of our builds. Put on one zero, their energies agreed within 0.13 meV per atom in nine of ten, but about one magnetic run in fifty ended in another state."}, "notes": ["A learned potential took the relaxation's first steps, and DFT finished it. No distortion of lower symmetry was looked for, except any that an order of spins or orbitals brings, so the crystal may be unstable against one.", "The hull is built from a list of measured and predicted phases of these elements, in the same method. Most of those were relaxed by a learned potential and then loosely by DFT, which in a few left the potential's cell as it was.", "The energies of the metals with a U, and of O₂, F₂ and Cl₂, each have a shift that is fitted to measured formation enthalpies.", "In our tests on fluorides of Cr and Co, the method favoured the metal's higher valence by about 0.2 eV per metal atom, which bears on the energy above the hull.", "The states at the Fermi level are averaged over about 0.1 eV.", "A label such as F1 counts that element's sites, in the structure's order.", "The formation energy is relative to bcc Cs, Cr's fitted energy and F₂'s fitted energy.", "Our list of phases has no other structure of this formula, so none was compared.", "r²SCAN+U can choose the wrong magnetic order, or give one to a crystal that really has none."], "caution": "Some of these results are doubtful; see the notes after them.", "values": {"formation_energy_eV_per_atom": -3.022, "energy_above_hull_meV_per_atom": 0, "band_gap_eV": 0.0, "states_at_fermi_level_per_eV_per_atom": 0.1, "unenhanced_sommerfeld_coefficient_mJ_per_K2_per_mol_of_atoms": 0.24, "density_g_per_cm3": 4.04, "volume_Å3_per_atom": 14.53, "magnetic_order": "ferromagnetic", "kind_of_order_is_decided_in_this_method": true, "net_moment_μB_per_formula_unit": 10.0, "dimensions_of_bonding": 3, "is_polar": false, "nearest_neighbours_Å": {"Cr–F": 1.95, "Cs–F": 3.29}, "neighbours": {"Cs": "18 F (12 at 3.29 and 6 at 3.71 Å)", "Cr": "6 F (4 at 1.95 and 2 at 1.98 Å) [CrF₆ octahedron, angles 85 to 95°]", "F1": "2 Cr at 1.98 Å (180° apart) and 2 Cs at 3.71 Å", "F2": "2 Cr at 1.95 Å (145° apart) and 2 Cs at 3.29 Å"}, "shortest_distances_of_other_pairs_Å": {"Cr–Cr": 3.71, "Cs–Cs": 3.95}, "lowest_mixture_of_other_formulas": [{"formula": "CsCr2F6", "space_group": "Imma", "share_of_atoms": 0.692, "formation_energy_eV_per_atom": -2.995, "structure_is_from": "our own calculations"}, {"formula": "CrF3", "space_group": "R-3c", "share_of_atoms": 0.308, "formation_energy_eV_per_atom": -3.044, "structure_is_from": "the Materials Project"}], "energy_above_that_mixture_meV_per_atom": -12}, "structure": {"cell": {"a": 7.428, "c": 3.952}, "sites": [["Cs", "1a", 0, 0, 0], ["Cr", "3g", 0.5, 0, 0.5], ["F", "3f", 0.5, 0, 0], ["F", "6m", 0.2042, 0.4084, 0.5]], "relaxed_in": "r²SCAN+U (U = 1 eV on Cr)", "before_relaxation": {"source": "a calculated one from the Alexandria database", "space_group": "P6/mmm", "cell": {"a": 7.578, "c": 4.015}, "sites": [["Cs", "1a", 0, 0, 0], ["Cr", "3g", 0.5, 0, 0.5], ["F", "3f", 0.5, 0, 0], ["F", "6m", 0.204, 0.408, 0.5]]}}, "notes_on_the_results": {"notes": ["Through its 6 F, Cr shares corners with 6 Cr (Cr–F–Cr 145 to 180°). That count leaves out Cs.", "The relaxed crystal is itself among the listed phases, one from Alexandria.", "Occupations of the d shells' natural orbitals, out of 1 for each spin, with U = 1 eV on Cr: Cr, majority 0.98, 0.97 × 2, 0.47, 0.22 and minority 0.16, 0.14, 0.07, 0.06 × 2.", "The electrons with a U may settle in several states, and this is the lowest that a search found in this cell.", "Its Fermi level lies about 0.7 eV above a gap of about 1.5 eV, with 1 electron between them for every 13 atoms.", "The crystal comes out as a metal with its U, which suits insulators: a U favours moments, and an order of charges or orbitals that would open a gap can be missed."]}, "run_times": {"relaxation_and_ground_state": ["The learned potential PET-OMat, first guess at the structure, which DFT may not use (13 atoms): 8 s on 4 vCPUs (AMD EPYC).", "r²SCAN+U single point, 8 runs: from 11 s (13 atoms, 128 k-points, light settings) to 35 s (26 atoms, 4×4×4 k-mesh, spin-polarised, light settings) on 4 vCPUs (Intel Xeon), summing to 2.5 min.", "r²SCAN+U single point, 8 runs (spin-polarised): from 14 s (13 atoms, 637 k-points) to 60 s (26 atoms, 312 k-points) on 16 vCPUs (Intel Xeon), summing to 3.4 min.", "r²SCAN+U search for the lowest filling of the orbitals, 2 runs (13 atoms, 16 k-points, spin-polarised, light settings): 10 to 51 s each on 4 vCPUs (Intel Xeon).", "r²SCAN+U relaxation, 5 runs (spin-polarised): from 10 s (13 atoms, 250 k-points, 6 steps) to 3.6 min (26 atoms, 312 k-points, 5 steps) on 16 vCPUs, summing to 5.7 min.", "r²SCAN+U single point with band energies, 2 runs (13 atoms, 624 k-points, spin-polarised): 16 s (bands at 12 k-points) and 35 s (bands at 128 k-points) on 16 vCPUs (Intel Xeon).", "Together these used 2.9 vCPU-hours."]}}